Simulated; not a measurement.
{"formula": "ZrC", "space_group": "Fm-3m", "property": "the elastic constants, and the bulk, shear and Young's moduli", "method": {"name": "small strains, starting from the crystal as relaxed in vdW-DF3-opt2", "program": "VASP 6.6.1", "run_in": "vdW-DF3-opt2", "as_run": ["VASP strained the relaxed crystal, in vdW-DF3-opt2."], "in_general": "The cell is strained slightly along each independent direction, its atoms are relaxed, and the elastic constants are read from the stresses, in the ground state's own method and magnetic order. The moduli are Hill's means for a dense polycrystal at 0 K. They say how a perfect crystal gives at first, and nothing of when it yields or breaks. Our DFT code, VASP or ABINIT gives the forces and stresses, and our own scripts fit the constants to them. Outside our DFT code they also relax the atoms, and they correct VASP's stress for its cutoff."}, "notes": ["VASP strained the relaxed crystal, in vdW-DF3-opt2."], "structure": {"cell": {"a": 4.69}, "sites": [["Zr", "4a", 0, 0, 0], ["C", "4b", 0.5, 0.5, 0.5]], "relaxed_in": "vdW-DF3-opt2", "starting_structure": "a measured one from the Crystallography Open Database"}, "values": {"bulk_modulus_in_GPa": 231, "shear_modulus_in_GPa": 168, "Young's_modulus_in_GPa": 406}, "notes_on_the_results": {"notes": ["Elastic constants in GPa (atoms relaxed under strains of about 2%): C₁₁ = 488, C₁₂ = 102, C₄₄ = 153.", "A polycrystal, by Hill's mean: bulk modulus 231 GPa, shear modulus 168 GPa, Young's modulus 406 GPa, Poisson's ratio 0.21."]}, "run_times": {"this_calculation": ["The learned potential PET-OMat, finite-difference Hessian to precondition DFT's relaxation, 2 runs (2 atoms): 1 s each on 4 vCPUs (AMD EPYC).", "VASP, vdW-DF3-opt2 relaxation in a fixed cell for the elastic constants, 2 runs (2 atoms, 25×25×25 k-mesh, 1 step): 84 s to 1.9 min each on 16 vCPUs (AMD EPYC).", "Together these used 52 vCPU-minutes."]}}